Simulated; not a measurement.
{"formula": "Sc4VRu5", "space_group": "P4/mmm", "property": "orbital make-up of the electronic states", "method": {"name": "r²SCAN, with Löwdin's projections of the states", "program": "our DFT code", "known_error": "In our tests on 61 crystals, our DFT code and VASP agreed within 0.05 eV on a centre and 1 point on a share nine times in ten, but another choice of orbitals often changes a share by 10 to 60% of itself, and typically moves a centre by 0.1 eV, or by 0.3 for an early metal's d and 0.7 for a metal's p."}, "notes": ["Our DFT code projects the states on free atoms' orbitals, made orthogonal by Löwdin's method, and our own script averages over energy, so counts and shares are approximate.", "A shell's centre is the mean energy of the middle 80% of its filled states, over all its element's atoms, and its marks are the means around their 10% and 90% points. Its count includes its share of the bonds, so a formally empty shell has one too.", "Energies are from the Fermi level, and states are counted down to −12 eV, or −17 for Sc 3d and V 3d. A shell may have gaps between its marks, so its centre is a mean and needn't be a level. Weight in a distant band can pull a mark far out, and the centre too.", "Densities of states are of both spins, and are converged to about 5%, except beside narrow peaks and in dips. Those at the Fermi level are averaged over about 0.1 eV, so beside a steep edge they take in its tail.", "The rest of the states lies in shells that aren't named, such as most elements' outer s, or in no orbital, as between the atoms. Most metals' empty p shells aren't projected on, so their neighbours' counts and shares take in part of that weight.", "The d shell of Sc is wide enough to take in part of the neighbours' states, so its weight in the filled states and at the Fermi level can be too high."], "structure": {"cell": {"a": 3.13, "c": 15.971}, "sites": [["Sc", "2g", 0, 0, 0.1978], ["Sc", "2g", 0, 0, 0.3987], ["V", "1a", 0, 0, 0], ["Ru", "1d", 0.5, 0.5, 0.5], ["Ru", "2h", 0.5, 0.5, 0.0881], ["Ru", "2h", 0.5, 0.5, 0.2954]], "relaxed_in": "r²SCAN", "starting_structure": "a calculated one from the Alexandria database"}, "values": {"filled_shells": {"Sc 3d": {"electrons_per_atom": 1.8, "centre_eV": -1.9, "lower_mark_eV": -3.4, "upper_mark_eV": -0.4}, "V 3d": {"electrons_per_atom": 3.7, "centre_eV": -2.48, "lower_mark_eV": -4.1, "upper_mark_eV": -0.7}, "Ru 4d": {"electrons_per_atom": 7.5, "centre_eV": -2.01, "lower_mark_eV": -3.6, "upper_mark_eV": -0.6}}, "states_at_the_fermi_level_per_eV_per_atom": 0.51, "mean_states_per_eV_per_atom_in_ranges_from_the_fermi_level": {"−1.5 to 0 eV": 1.27, "−0.3 to 0 eV": 0.74, "0 to 0.3 eV": 0.4, "0 to 1.5 eV": 0.64}, "shares_at_the_fermi_level_percent": {"Ru 4d": 39, "Sc 3d": 27, "V 3d": 10, "the rest": 24}, "states_at_the_fermi_level_per_eV_per_atom_of_its_element": {"Sc 3d": 0.34, "V 3d": 0.49, "Ru 4d": 0.4}}, "ground_state": {"method": "r²SCAN", "program": "our DFT code", "energy_above_hull_meV_per_atom": 11, "magnetic_order": "none"}, "notes_on_the_results": {"notes": ["Within 1.5 eV of the Fermi level the density of states, per eV and atom and averaged over about 0.1 eV, is highest (1.74) at −1.30 eV. Within 1.5 eV of the Fermi level it is lowest (0.37) at +0.25 eV."]}, "run_times": {"this_property": ["Our DFT code, r²SCAN single point with density of states (10 atoms, 363 k-points, 2,205-point k-mesh for the density of states): 17 s on 16 vCPUs (AMD EPYC)."]}}